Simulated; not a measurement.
{"property": "hyperfine couplings of a paramagnetic defect, as ESR and ENDOR would see them", "host": "β-Ga₂O₃", "formula": "Ga2O3", "defect": "P on a site of O", "symbol": "P_O", "charge": 2, "spin_S": "1/2", "lies_on": "site 1 of O's 3 kinds (3 Ga at a mean 1.91 Å in the crystal)", "method": "Every coupling is calculated by DFT, and not measured, in the plane-wave PAW program VASP 6.6.1 (a patched build), with the tensors as in Szász, Hornos, Marsman and Gali (Phys. Rev. B 88, 075202). Each is under its method's name: the screened hybrid HSE06; DD-PBE0, an unscreened hybrid with a share of 1/ε∞ = 0.265 of exact exchange (with ε∞ from r²SCAN in our DFT code); the meta-GGA r²SCAN; or the GGA PBEsol. With less exact exchange a trapped carrier tends to spread further. The cell has 170 sites, on r²SCAN's lattice from our DFT code, with the Γ point alone, a cutoff of 405 eV and the PAW files Ga_d_GW, O and P_GW. The starting structure and the spin came from an earlier search over sites, shapes and spins, in r²SCAN and HSE06 in our DFT code. HSE06 relaxed it at that spin, aiming at forces under 0.05 eV/Å. Each method was then made self-consistent at that one structure and spin, from HSE06's orbitals. The contact term includes VASP's perturbative term for the core's polarisation at O, which VASP finds with a GGA's potential in every method. It leaves out the frozen core's polarisation at Ga and P. The calculation is scalar-relativistic, with no spin–orbit coupling, and so has no g shift and no orbital term. It has no vibrations either. Nuclear spins, moments and abundances are from EasySpin's table, after Stone (IAEA INDC(NDS)-0658 and 0650).", "lab_check": "For nuclei other than transition-metal guests' own, the method passed its check against 73 measured couplings of 45 centres: HSE06's median error in a coupling's size was 7%, with 65 within 30%. DD-PBE0's was 7%, r²SCAN's 10% and PBEsol's 19%. HSE06's median error in 16 measured quadrupole couplings' sizes was 8%, and 58 of 71 centres had the point group of their source's model. Signs weren't checked, and many of the measured values were read from abstracts or from others' tables. Another 8 measured centres have no finished calculation.", "known_error": "In tests in HSE06 on a few centres, the largest coupling of the atom with the most spin changed by up to 7% in a cell twice as large (5 centres, in SiC, AlN, Si₃N₄ and HfO₂), by up to 3% with a higher cutoff and finer grids (9 centres), and by under 1% when relaxed further (10). In the first two of those tests, weaker couplings changed by up to 11% and 6%. All of those were at the Γ point. For five more centres in smaller cells of InGaZnO₄, In₂O₃ and ZnO, three of them at a mean-value point, the higher cutoff and finer grids changed none by over 4%. In narrower gaps the spin reaches further, and the errors are larger: for Se⁺ in Si, in PBEsol, 512 sites on a mesh changed the nearest Si's coupling by about 20%, and a weaker one by over a factor of two. Each PAW file was tested on a few small radicals or free ions, against all-electron X2C in PySCF in the same functional, with the coupling's operator by our own code. Each isotope below has VASP's error in a for the worst test with s-like spin, and for the worst with pure p or d spin, whose a comes from polarisation alone, where there was such a test. Those errors are percentages of the all-electron HSE06 value, and a positive one lies on the side away from zero. With p or d spin, much of r²SCAN's and PBEsol's difference from HSE06 in a is this error in the core's treatment, so b and the atoms' spins compare the functionals more fairly. The field gradients weren't tested in that way. Quadrupole couplings of B, Zn, Ga, Ge and In may be somewhat off. Searching 47 defects again, with three times the random moves, found a state that was over 0.1 eV lower at 5 of their 154 stable charges (3%), all in oxides.", "definitions": "Couplings are for H = S·A·I, with the state's whole spin S, and include the sign of the isotope's magnetic moment. The isotropic part a is the contact term. The axial part b is half of the dipolar principal value of largest size, so an axial tensor has a + 2b along its axis and a − b across it. At g = 2, 28.0 MHz splits a line by 1 mT. Vzz is the electric field gradient's principal value of largest size, and η is |Vxx − Vyy|/|Vzz|. In the methods other than HSE06, b and Vzz are from the principal values whose axes lie nearest to HSE06's. An atom's spin is the net spin, in electrons, of all the space that is nearer to it than to any other atom, so a vacancy's is shared among its neighbours. The parts by angular momentum are those within its PAW sphere, which misses much of a diffuse orbital and can take in some of a neighbour's. Places are in Å from the defect's middle. They and the axes are in the Cartesian frame of the primitive cell below. A small v is a vacancy.", "notes": ["In the search this charge was never the lowest, at any Fermi level in the gap, so it would be seen only out of equilibrium, as after light or irradiation."], "structure_in_HSE06": {"in_words": "One P lies 0.76 Å from a 3-fold site of O, with 1 O at 1.64 Å and 2 Ga at 2.24 to 2.38 Å. Of the host's other atoms, these have drawn apart: Ga–O from 1.94 to 2.90 Å.", "atoms_as_element_x_y_z_spin": ["P 0.00 0.00 0.00 0.59", "O -1.39 0.74 0.45 0.09", "Ga 1.20 -0.30 1.87 0.01", "Ga 1.00 1.33 -1.70 0.04"]}, "spin_on_all_atoms_by_element": {"HSE06": {"Ga": 0.09, "O": 0.32, "P": 0.59}, "DD-PBE0": {"Ga": 0.09, "O": 0.32, "P": 0.59}, "r²SCAN": {"Ga": 0.08, "O": 0.34, "P": 0.57}, "PBEsol": {"Ga": 0.1, "O": 0.37, "P": 0.53}}, "isotopes": {"³¹P": {"I": "1/2", "γ/2π_MHz/T": 17.251, "natural_abundance_percent": 100.0, "tests_on_radicals": {"with s-like spin": {"all_electron_a_in_HSE06_MHz": 1159, "VASP's_error_percent": {"HSE06": 2, "r²SCAN": -4, "PBEsol": 3}}, "with pure p spin": {"all_electron_a_in_HSE06_MHz": 131, "VASP's_error_percent": {"HSE06": 14, "r²SCAN": -21, "PBEsol": 31}}, "VASP's_error_in_b_in_HSE06_percent": -1}}, "⁶⁹Ga": {"I": "3/2", "γ/2π_MHz/T": 10.248, "Q_barn": 0.171, "natural_abundance_percent": 60.108, "tests_on_radicals": {"with s-like spin": {"all_electron_a_in_HSE06_MHz": 1783, "VASP's_error_percent": {"HSE06": -1, "r²SCAN": -3, "PBEsol": 0}}, "with pure p spin": {"all_electron_a_in_HSE06_MHz": -310, "VASP's_error_percent": {"HSE06": 22, "r²SCAN": 31, "PBEsol": 5}}, "VASP's_error_in_b_in_HSE06_percent": -2}}, "¹⁷O": {"I": "5/2", "γ/2π_MHz/T": -5.774, "Q_barn": -0.0256, "natural_abundance_percent": 0.038, "tests_on_radicals": {"with s-like spin": {"all_electron_a_in_HSE06_MHz": -275, "VASP's_error_percent": {"HSE06": 3, "r²SCAN": 15, "PBEsol": 6}}, "with pure p spin": {"all_electron_a_in_HSE06_MHz": -58.8, "VASP's_error_percent": {"HSE06": 5, "r²SCAN": 69, "PBEsol": 19}}, "VASP's_error_in_b_in_HSE06_percent": 2}}}, "about_the_shells": "No symmetry was imposed on the runs. The approximate point group has those of the crystal's operations that keep the nearby atoms within 0.07 Å (0.2 Å in a flexible network, if its bonds match), and the main spins and their couplings within 15%, in HSE06 or on a mesh if one was run. Spins and tensors are averaged over it, since the supercell and its k-point often have less symmetry than the defect. Where they split like nuclei by more than that, the group found is too low. A shell is the nuclei of one element that lie about as far from the defect's middle and whose principal values match within about 5% of the largest, by symmetry or by chance. Its values are their mean, and its place, neighbours and axis are those of one of them. Only the defect's own atoms, those with the most spin and the most strongly coupled are given, and none that lies nearly as close to the defect's image in the next cell. The values are for one frozen structure, whose spin can be gathered on fewer atoms than ESR finds. A real centre that hops or tunnels between like distortions shows their average, and one on another of the host's sites may differ.", "approximate_point_group": "C1", "shells": [{"nucleus": "³¹P", "count": 1, "role": "the defect's own and the one with the most spin in HSE06", "place_Å": "0.00 0.00 0.00", "neighbours": "1 O at 1.64 Å and 2 Ga at 2.24 to 2.38 Å", "spin_on_each_atom": {"HSE06": 0.59, "DD-PBE0": 0.593, "r²SCAN": 0.575, "PBEsol": 0.528}, "spin_in_its_sphere_in_HSE06": {"s": 0.015, "p": 0.348, "d": 0.008}, "isotropic_a_MHz": {"HSE06": 177, "DD-PBE0": 175, "r²SCAN": 305, "PBEsol": 158}, "axial_b_MHz": {"HSE06": 245, "DD-PBE0": 246, "r²SCAN": 239, "PBEsol": 218}, "principal_values_in_HSE06_MHz": [666, -74.9, -61.2], "axis_of_b_in_HSE06": "0.44 0.89 0.15"}, {"nucleus": "⁶⁹Ga", "count": 1, "place_Å": "1.00 1.33 -1.70", "from_the_nearest_atom_with_the_most_spin_Å": 2.38, "neighbours": "5 O at 1.92 to 2.09 Å and 1 P at 2.38 Å", "spin_on_each_atom": {"HSE06": 0.042, "DD-PBE0": 0.042, "r²SCAN": 0.039, "PBEsol": 0.041}, "spin_in_its_sphere_in_HSE06": {"s": 0.008, "p": 0.014, "d": 0.009}, "isotropic_a_MHz": {"HSE06": 142, "DD-PBE0": 142, "r²SCAN": 132, "PBEsol": 155}, "axial_b_MHz": {"HSE06": 13.7, "DD-PBE0": 13.8, "r²SCAN": 13.0, "PBEsol": 12.6}, "principal_values_in_HSE06_MHz": [169, 129, 128], "axis_of_b_in_HSE06": "-0.31 -0.59 0.75", "quadrupole_coupling_eQVzz/h_MHz": {"HSE06": -15.8, "DD-PBE0": -15.9, "r²SCAN": -16.4, "PBEsol": -15.6}, "η_in_HSE06": 0.49}, {"nucleus": "¹⁷O", "count": 1, "place_Å": "0.61 2.78 -0.38", "from_the_nearest_atom_with_the_most_spin_Å": 2.87, "neighbours": "3 Ga at 1.84 to 1.99 Å", "spin_on_each_atom": {"HSE06": 0.059, "DD-PBE0": 0.058, "r²SCAN": 0.062, "PBEsol": 0.063}, "spin_in_its_sphere_in_HSE06": {"s": 0.004, "p": 0.045}, "isotropic_a_MHz": {"HSE06": -32.7, "DD-PBE0": -33.0, "r²SCAN": -34.3, "PBEsol": -28.5}, "core's_part_of_a_in_HSE06_MHz": 7.22, "axial_b_MHz": {"HSE06": -9.22, "DD-PBE0": -9.16, "r²SCAN": -9.74, "PBEsol": -9.45}, "principal_values_in_HSE06_MHz": [-51.2, -23.6, -23.5], "axis_of_b_in_HSE06": "-0.05 1.00 0.05", "quadrupole_coupling_eQVzz/h_MHz": {"HSE06": 5.44, "DD-PBE0": 5.43, "r²SCAN": 5.29, "PBEsol": 5.39}, "η_in_HSE06": 0.53}, {"nucleus": "¹⁷O", "count": 1, "place_Å": "-1.39 0.74 0.45", "from_the_nearest_atom_with_the_most_spin_Å": 1.64, "neighbours": "1 P at 1.64 Å and 2 Ga at 1.95 to 2.23 Å", "spin_on_each_atom": {"HSE06": 0.089, "DD-PBE0": 0.089, "r²SCAN": 0.092, "PBEsol": 0.094}, "spin_in_its_sphere_in_HSE06": {"s": 0.002, "p": 0.073}, "isotropic_a_MHz": {"HSE06": -11.5, "DD-PBE0": -11.8, "r²SCAN": -17.5, "PBEsol": -5.72}, "core's_part_of_a_in_HSE06_MHz": 13.3, "axial_b_MHz": {"HSE06": -16.1, "DD-PBE0": -16.1, "r²SCAN": -15.5, "PBEsol": -16.0}, "principal_values_in_HSE06_MHz": [-43.8, 4.88, 4.4], "axis_of_b_in_HSE06": "0.47 0.85 0.24", "quadrupole_coupling_eQVzz/h_MHz": {"HSE06": -5.84, "DD-PBE0": -5.87, "r²SCAN": -5.84, "PBEsol": -5.33}, "η_in_HSE06": 0.63}, {"nucleus": "⁶⁹Ga", "count": 1, "place_Å": "1.20 -0.30 1.87", "from_the_nearest_atom_with_the_most_spin_Å": 2.24, "neighbours": "3 O at 1.80 to 1.85 Å and 1 P at 2.24 Å", "spin_on_each_atom": {"HSE06": 0.009, "DD-PBE0": 0.009, "r²SCAN": 0.007, "PBEsol": 0.011}, "spin_in_its_sphere_in_HSE06": {"s": -0.002, "p": -0.002, "d": 0.005}, "isotropic_a_MHz": {"HSE06": -39.3, "DD-PBE0": -39.2, "r²SCAN": -45.4, "PBEsol": -31.5}, "axial_b_MHz": {"HSE06": 2.99, "DD-PBE0": 3.03, "r²SCAN": 2.82, "PBEsol": 2.71}, "principal_values_in_HSE06_MHz": [-43.5, -41.1, -33.3], "axis_of_b_in_HSE06": "-0.21 0.77 -0.61", "quadrupole_coupling_eQVzz/h_MHz": {"HSE06": 17.4, "DD-PBE0": 17.5, "r²SCAN": 16.0, "PBEsol": 15.7}, "η_in_HSE06": 0.86}, {"nucleus": "¹⁷O", "count": 1, "place_Å": "-0.95 -1.84 -2.21", "from_the_nearest_atom_with_the_most_spin_Å": 3.03, "neighbours": "4 Ga at 1.89 to 2.14 Å", "spin_on_each_atom": {"HSE06": 0.044, "DD-PBE0": 0.043, "r²SCAN": 0.046, "PBEsol": 0.047}, "spin_in_its_sphere_in_HSE06": {"s": 0.002, "p": 0.032}, "isotropic_a_MHz": {"HSE06": -19.1, "DD-PBE0": -19.2, "r²SCAN": -20.5, "PBEsol": -16.9}, "core's_part_of_a_in_HSE06_MHz": 5.3, "axial_b_MHz": {"HSE06": -6.77, "DD-PBE0": -6.75, "r²SCAN": -7.19, "PBEsol": -6.98}, "principal_values_in_HSE06_MHz": [-32.6, -12.4, -12.2], "axis_of_b_in_HSE06": "0.44 0.42 0.80", "quadrupole_coupling_eQVzz/h_MHz": {"HSE06": -2.6, "DD-PBE0": -2.59, "r²SCAN": -2.51, "PBEsol": -2.54}, "η_in_HSE06": 0.37}, {"nucleus": "¹⁷O", "count": 1, "place_Å": "-1.82 -1.87 0.90", "from_the_nearest_atom_with_the_most_spin_Å": 2.76, "neighbours": "3 Ga at 1.85 to 1.95 Å", "spin_on_each_atom": {"HSE06": 0.043, "DD-PBE0": 0.043, "r²SCAN": 0.047, "PBEsol": 0.051}, "spin_in_its_sphere_in_HSE06": {"s": 0.002, "p": 0.031}, "isotropic_a_MHz": {"HSE06": -18.6, "DD-PBE0": -18.7, "r²SCAN": -21.3, "PBEsol": -16.3}, "core's_part_of_a_in_HSE06_MHz": 5.11, "axial_b_MHz": {"HSE06": -6.63, "DD-PBE0": -6.59, "r²SCAN": -7.22, "PBEsol": -7.46}, "principal_values_in_HSE06_MHz": [-31.8, -12.1, -11.8], "axis_of_b_in_HSE06": "0.87 0.19 -0.45", "quadrupole_coupling_eQVzz/h_MHz": {"HSE06": 4.81, "DD-PBE0": 4.81, "r²SCAN": 4.61, "PBEsol": 4.56}, "η_in_HSE06": 0.7}, {"nucleus": "¹⁷O", "count": 1, "place_Å": "2.12 1.27 1.83", "from_the_nearest_atom_with_the_most_spin_Å": 3.07, "neighbours": "3 Ga at 1.82 to 1.92 Å", "spin_on_each_atom": {"HSE06": 0.031, "DD-PBE0": 0.031, "r²SCAN": 0.034, "PBEsol": 0.036}, "spin_in_its_sphere_in_HSE06": {"s": 0.002, "p": 0.024}, "isotropic_a_MHz": {"HSE06": -13.1, "DD-PBE0": -13.2, "r²SCAN": -13.9, "PBEsol": -11.3}, "core's_part_of_a_in_HSE06_MHz": 3.93, "axial_b_MHz": {"HSE06": -5.1, "DD-PBE0": -5.07, "r²SCAN": -5.74, "PBEsol": -5.72}, "principal_values_in_HSE06_MHz": [-23.3, -8.05, -7.9], "axis_of_b_in_HSE06": "0.61 0.44 0.66", "quadrupole_coupling_eQVzz/h_MHz": {"HSE06": 6.64, "DD-PBE0": 6.63, "r²SCAN": 6.46, "PBEsol": 6.49}, "η_in_HSE06": 0.18}], "agreement_between_methods": {"about": "Each is against HSE06. The overlap is 1 − Σ|s − s′|/Σ(|s| + |s′|) over all atoms, and is 1 where their spins are the same. The counts and the mean are over the shells above that have a principal value of 5 MHz or more in HSE06, and the mean is of the changes' sizes, in the principal value whose axis lies nearest to that of HSE06's largest. DD-PBE0 has nearly HSE06's share of exact exchange in this host, so their agreement is little test.", "DD-PBE0": {"overlap_of_the_atoms'_spins": 1.0, "shells_with_the_same_sign_of_a": "8 of 8", "same_strongest_shell": true, "mean_change_in_the_largest_principal_value_percent": 0}, "r²SCAN": {"overlap_of_the_atoms'_spins": 0.98, "shells_with_the_same_sign_of_a": "8 of 8", "same_strongest_shell": true, "mean_change_in_the_largest_principal_value_percent": 10}, "PBEsol": {"overlap_of_the_atoms'_spins": 0.94, "shells_with_the_same_sign_of_a": "8 of 8", "same_strongest_shell": true, "mean_change_in_the_largest_principal_value_percent": 8}}, "host_crystal": {"space_group": "C2/m", "primitive_cell_Å": ["0.0000 3.0398 0.0000", "-1.3888 0.0000 5.6410", "6.1283 -1.5199 0.0022"], "supercell_matrix": [[-2, -2, -1], [-4, 1, 0], [1, -1, -2]], "nearest_image_Å": 12.6}, "run_times": ["a rough start in PBEsol or PBEsol+U, an HSE06 relaxation, and the couplings in HSE06 and then in the three other methods, in VASP (170 atoms): 9,450 s on 32 vCPUs (Intel Xeon)."]}